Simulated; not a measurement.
{"formula": "CoPdPt2", "space_group": "P4/mmm", "property": "relaxed structure and formation energy", "method": {"name": "r²SCAN", "program": "dft", "known_error": "On magnetic metals in our tests, it missed measured formation enthalpies by 0.08 eV per atom and volumes by 2% on average. Its competing phases and elements may have used any of our builds. Put on one zero, their energies agreed within 0.13 meV per atom in nine of ten, but about one magnetic run in fifty ended in another state."}, "notes": ["A learned potential took the relaxation's first steps, and DFT finished it. No distortion of lower symmetry was looked for, except any that an order of spins or orbitals brings, so the crystal may be unstable against one.", "The values with spin–orbit coupling rest on a further run, with no atom moved and the spins started along c. All the others leave it out.", "The hull is built from a list of measured and predicted phases of these elements, in the same method. Most of those were relaxed by a learned potential and then loosely by DFT, which in a few left the potential's cell as it was.", "In our tests the cohesive energies of 22 transition metals missed by 0.4 eV per atom on average, and a compound carries its elements' errors in proportion.", "The states at the Fermi level are averaged over about 0.1 eV.", "The formation energy is relative to ferromagnetic fcc Co (lower in r²SCAN than its usual form), fcc Pd (ferromagnetic in r²SCAN, unlike the real metal; the moments lower that metal by about 10 meV per Pd atom) and fcc Pt.", "Our list of phases has no other structure of this formula, so none was compared.", "r²SCAN puts the magnetic metals Cr, Fe and Co too low in energy beside many of their compounds, so one that has been made can seem unstable, most of all where that element is among its competing phases. In our tests, the formation energies of CoSb, Co₂P, Zr₂Co, HfCo₂, FeGe, FeSi and Cr₃Si lay about 0.1 to 0.2 eV per atom above measured ones, but those of Pt's alloys with Cr or Fe (CrPt₃, FePt, FePt₃ and Fe₃Pt) lay about as far below.", "r²SCAN can give a metal moments that are too large, or that the real one lacks, and can choose the wrong order."], "structure": {"cell": {"a": 2.716, "c": 7.704}, "sites": [["Co", "1a", 0, 0, 0], ["Pd", "1b", 0, 0, 0.5], ["Pt", "2h", 0.5, 0.5, 0.2318]], "relaxed_in": "r²SCAN", "before_relaxation": {"source": "a calculated one from the Alexandria database", "space_group": "P4/mmm", "cell": {"a": 2.735, "c": 7.758}, "sites": [["Co", "1a", 0, 0, 0], ["Pd", "1b", 0, 0, 0.5], ["Pt", "2h", 0.5, 0.5, 0.2308]]}}, "values": {"formation_energy_eV_per_atom": -0.133, "energy_above_hull_meV_per_atom": 0, "cohesive_energy_eV_per_atom": 5.18, "band_gap_eV": 0.0, "states_at_fermi_level_per_eV_per_atom": 0.81, "unenhanced_sommerfeld_coefficient_mJ_per_K2_per_mol_of_atoms": 1.9, "density_g_per_cm3": 16.23, "volume_Å3_per_atom": 14.21, "magnetic_order": "ferromagnetic", "kind_of_order_is_decided_in_this_method": true, "net_moment_μB_per_formula_unit": 3.08, "formation_energy_with_spin_orbit_eV_per_atom": -0.123, "band_gap_with_spin_orbit_eV": 0.0, "states_at_fermi_level_with_spin_orbit_per_eV_per_atom": 0.86, "dimensions_of_bonding": 3, "is_polar": false, "nearest_neighbours_Å": {"Co–Pt": 2.62, "Pd–Pd": 2.72}, "neighbours": {"Co": "8 Pt at 2.62 Å and 4 Co at 2.72 Å [cuboctahedron]", "Pd": "4 Pd at 2.72 Å and 8 Pt at 2.82 Å [cuboctahedron]", "Pt": "4 Co at 2.62 Å, 4 Pt at 2.72 Å and 4 Pd at 2.82 Å [cuboctahedron]"}, "shortest_distances_of_other_pairs_Å": {"Co–Pd": 3.85}, "lowest_mixture_of_other_formulas": [{"formula": "CoPd2Pt2", "space_group": "I4/mmm", "share_of_atoms": 0.625, "formation_energy_eV_per_atom": -0.106, "structure_is_from": "Alexandria"}, {"formula": "CoPt2", "space_group": "I4/mmm", "share_of_atoms": 0.375, "formation_energy_eV_per_atom": -0.152, "structure_is_from": "Alexandria"}], "energy_above_that_mixture_meV_per_atom": -10}, "notes_on_the_results": {"notes": ["The relaxed crystal is itself among the listed phases, one built by analogy with a form of CoNiPt₂."]}, "run_times": {"relaxation_and_ground_state": ["The learned potential PET-OMat, first guess at the structure, which DFT may not use (4 atoms): 11 s on 4 vCPUs (AMD EPYC).", "r²SCAN single point, 15 runs: from 7 s (4 atoms, 588 k-points, light settings) to 41 s (16 atoms, 162 k-points, spin-polarised, light settings) on 4 vCPUs (AMD EPYC), summing to 3.7 min.", "r²SCAN single point, 4 runs (spin-polarised): from 18 s (16 atoms, 150 k-points, light settings) to 28 s (16 atoms, 320 k-points, light settings) on 16 vCPUs (AMD EPYC), summing to 90 s.", "r²SCAN relaxation (4 atoms, 726 k-points, spin-polarised, 4 steps): 18 s on 4 vCPUs (AMD EPYC).", "r²SCAN relaxation, 4 runs (spin-polarised): from 15 s (8 atoms, 392 k-points, 5 steps) to 30 s (8 atoms, 1,734 k-points, 4 steps) on 16 vCPUs (AMD EPYC), summing to 78 s.", "r²SCAN single point with band energies (4 atoms, 3,468 k-points, bands at 333 k-points, spin-polarised): 13 s on 16 vCPUs (AMD EPYC).", "r²SCAN single point with density of states (4 atoms, 2,250 k-points, spin-polarised): 30 s on 4 vCPUs (AMD EPYC).", "r²SCAN+SOC single point with density of states (4 atoms, 2,250 k-points): 27 s on 16 vCPUs (AMD EPYC).", "Together these used 74 vCPU-minutes."]}}